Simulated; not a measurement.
{"formula": "LiGaW2O8", "space_group": "P2/c", "property": "electronic permittivity and Born charges", "method": {"name": "HSE06 perturbation theory, with the ions held, on the structure from r²SCAN", "program": "dft", "known_error": "In our tests of HSE06 on 19 crystals without moments, the electronic permittivity was typically 2% from the measured one, and at worst 35% too low."}, "notes": ["The indices and the reflectance, at normal incidence, hold well below the gap and above the vibrations, and the polarisability is by Clausius and Mossotti's relation. A single permittivity is a mean over directions, and the single index and the reflectance follow from the mean electronic permittivity. The principal indices are listed lowest first, and the birefringence is their spread.", "Tensors have x along a and y in the plane of a and b, and a Born tensor is that of the atom at its site's listed position, with a row for each direction of the field. An element's sites are numbered in the structure's order.", "The structure's stability wasn't tested in HSE06.", "The values leave out spin–orbit coupling.", "The remaining notes are on the crystal's structure and ground state.", "A real form can lie above another if it is made at high pressure or temperature. DFT can also misrank two forms, as r²SCAN puts rutile above anatase, and hcp Co above bcc.", "In a wide-gap oxide of Ti, V, Nb, Ta, Mo or W, the gap in r²SCAN is typically 0 to 15% below the measured edge of absorption, by our tests."], "caution": "The crystal's structure or ground state is in some doubt; see the notes after the results.", "structure": {"cell": {"a": 9.3, "b": 5.665, "c": 4.884, "beta": 90.41}, "sites": [["Li", "2e", 0, 0.16, 0.25], ["Ga", "2f", 0.5, 0.1681, 0.25], ["W", "4g", 0.2498, 0.316, 0.7429], ["O", "4g", 0.1278, 0.1203, 0.6007], ["O", "4g", 0.1524, 0.4005, 0.0589], ["O", "4g", 0.3698, 0.3799, 0.426], ["O", "4g", 0.3861, 0.1186, 0.9105]], "relaxed_in": "r²SCAN", "starting_structure": "a calculated one from the Materials Project"}, "values": {"electronic_permittivity": 4.17, "refractive_index": 2.04, "principal_refractive_indices": [1.932, 2.029, 2.157], "birefringence": 0.225, "reflectance_below_the_gap": 0.117, "electronic_polarisability_Å3_per_formula_unit": 15.8, "electronic_permittivity_tensor": [[3.74, 0, 0.05], [0, 4.12, 0], [0.05, 0, 4.65]], "born_charges_e": [{"site": "Li", "mean": 1.53, "tensor": [[2.02, 0, 0.07], [0, 1.34, 0], [0.06, 0, 1.23]]}, {"site": "Ga", "mean": 3.75, "tensor": [[3.69, 0, 0], [0, 3.8, 0], [0, 0, 3.76]]}, {"site": "W", "mean": 5.92, "tensor": [[4.53, -0.19, 0.15], [-0.93, 5.84, 0.18], [0.23, -0.64, 7.39]]}, {"site": "O1", "mean": -1.73, "tensor": [[-1.93, -0.89, -0.61], [-0.98, -1.93, -0.61], [-0.68, -0.41, -1.33]]}, {"site": "O2", "mean": -2.25, "tensor": [[-1.4, -0.13, 0.48], [-0.05, -2.01, -1.12], [0.56, -1.39, -3.34]]}, {"site": "O3", "mean": -2.24, "tensor": [[-1.79, 0.41, 0.7], [0.5, -1.89, 0.31], [0.85, 0.6, -3.03]]}, {"site": "O4", "mean": -2.34, "tensor": [[-2.26, 1.05, -0.75], [1.46, -2.58, 0.71], [-1.0, 0.56, -2.18]]}]}, "ground_state": {"method": "r²SCAN", "program": "dft", "energy_above_hull_meV_per_atom": 7, "magnetic_order": "none"}, "notes_on_the_results": {"notes": ["The remaining notes are on the crystal's structure and ground state.", "The crystal lies 7 meV per atom above another structure of this formula, one built by analogy with a form of LiInW₂O₈, in space group C2/c."]}, "run_times": {"this_property": ["HSE06 single point (24 atoms, 12 k-points): 9 s on 16 vCPUs (AMD EPYC).", "HSE06 DFPT permittivity and Born charges with their ground state (24 atoms, 12 k-points, further k-points of its own for the field's response): 67 s on 16 vCPUs (AMD EPYC).", "Together these used 20 vCPU-minutes."]}}